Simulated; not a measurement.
{"formula": "Ca2B2O5", "space_group": "P2_1/c", "property": "phonon spectrum", "method": {"name": "harmonic phonons by finite displacements in r²SCAN", "program": "The DFT code for the forces and phonopy 4.13 for the interpolation, with our own scripts for the force constants and sums", "known_error": "In our tests of r²SCAN on insulators without moments, the highest optical frequency at Γ, without any longitudinal shift, was typically 1.3% from the measured one (91 crystals) and the entropy at 298 K 1.2% (62), with nine in ten within about 6 and 4%, but one soft polar mode was 30% too low."}, "notes": ["The force constants are from frozen waves at 8 distinct wavevectors, on a superlattice that is at least 7 Å across.", "The LO–TO splitting is from Born charges and ε∞ found by perturbation theory with r²SCAN.", "The optical frequencies at Γ are without the shift of the longitudinal modes.", "On a superlattice under 10 Å across the displacements may be off by 5% or more, since it has few of the long waves on which they rest.", "The sums over the modes are given whether or not the crystal survives to each temperature, and leave out anharmonicity and thermal expansion.", "An instability between the calculated wavevectors could be missed, as could a weak one to a uniform strain.", "The Debye temperature is that of a Debye spectrum with the same mean frequency, and can lie far from the usual one, which rests on the sound waves.", "The dispersion's lines are in the reciprocal axes of the conventional cell, and run from Γ up to the wave that doubles the primitive cell. A point with * is interpolated, which is least sure for the lowest branches, and can make a real mode imaginary. At ζ = 0 the longitudinal modes have their shift for that direction. On a superlattice under 10 Å across, a low mode with * can be off by half or more, as one was in our test of HfVGe. Only the lowest and the highest modes are listed, and … stands for the rest.", "Wavevectors q are in the reciprocal axes of the conventional cell.", "The remaining notes are on the crystal's structure and ground state.", "The gap in r²SCAN is typically 20 to 30% too narrow, by our tests."], "structure": {"cell": {"a": 3.543, "b": 6.344, "c": 19.254, "beta": 92.43}, "sites": [["Ca", "4e", 0.2136, 0.0535, 0.2893], ["Ca", "4e", 0.2517, 0.1905, 0.562], ["B", "4e", 0.3231, 0.7496, 0.0824], ["B", "4e", 0.3368, 0.5362, 0.3436], ["O", "4e", 0.2123, 0.7369, 0.3521], ["O", "4e", 0.259, 0.6919, 0.0152], ["O", "4e", 0.2659, 0.6117, 0.1349], ["O", "4e", 0.2982, 0.0733, 0.7831], ["O", "4e", 0.4684, 0.5464, 0.5962]], "relaxed_in": "r²SCAN", "starting_structure": "a measured one from the Crystallography Open Database"}, "values": {"has_imaginary_modes": false, "highest_frequency_cm-1": 1479, "optical_frequencies_at_gamma_cm-1": [57, 64, 66, 68, 93, 110, 113, 116, 126, 136, 140, 148, 149, 158, 158, 159, 165, 171, 173, 174, 175, 187, 205, 216, 219, 220, 223, 233, 240, 240, 243, 254, 255, 259, 261, 267, 267, 277, 281, 283, 287, 287, 290, 290, 293, 294, 294, 296, 302, 309, 312, 313, 330, 333, 344, 371, 374, 450, 453, 456, 459, 474, 479, 485, 492, 619, 621, 625, 632, 668, 668, 672, 673, 721, 721, 721, 722, 728, 728, 728, 729, 825, 826, 828, 829, 1007, 1007, 1008, 1009, 1163, 1175, 1181, 1182, 1286, 1288, 1292, 1293, 1346, 1359, 1368, 1379, 1412, 1431, 1447, 1470], "highest_longitudinal_frequency_at_gamma_cm-1": 1479, "frequencies_at_zone_boundary_cm-1": {"q = (0, 0, 1/2)": [27, 27, 39, 39, 65, 65, 86, 86, 90, 90, 124, 124, 145, 145, 149, 149, 159, 159, 163, 163, 171, 171, 182, 182, 193, 193, 217, 217, 222, 222, 236, 236, 244, 244, 251, 251, 260, 260, 267, 267, 278, 278, 286, 286, 291, 291, 294, 294, 294, 294, 304, 304, 312, 312, 331, 331, 352, 352, 389, 389, 451, 451, 458, 458, 476, 476, 489, 489, 622, 622, 631, 631, 668, 668, 673, 673, 721, 721, 722, 722, 728, 728, 730, 730, 825, 825, 828, 828, 1007, 1007, 1009, 1009, 1177, 1177, 1186, 1186, 1287, 1287, 1292, 1292, 1354, 1354, 1396, 1396, 1441, 1441, 1472, 1472], "q = (0, 1/2, 1/2)": [64, 64, 80, 80, 97, 97, 114, 114, 116, 116, 124, 124, 136, 136, 144, 144, 155, 155, 171, 171, 189, 189, 196, 196, 215, 215, 220, 220, 230, 230, 236, 236, 245, 245, 252, 252, 259, 259, 272, 272, 277, 277, 278, 278, 288, 288, 295, 295, 302, 302, 304, 304, 307, 307, 313, 313, 333, 333, 339, 339, 465, 465, 466, 466, 479, 479, 491, 491, 622, 622, 622, 622, 668, 668, 670, 670, 721, 721, 722, 722, 728, 728, 729, 729, 828, 828, 829, 829, 1010, 1010, 1012, 1012, 1182, 1182, 1213, 1213, 1287, 1287, 1292, 1292, 1331, 1331, 1390, 1390, 1443, 1443, 1464, 1464], "q = (0, 1/2, 0)": [65, 65, 78, 78, 99, 99, 113, 113, 118, 118, 121, 121, 136, 136, 148, 148, 157, 157, 170, 170, 183, 183, 197, 197, 218, 218, 221, 221, 230, 230, 232, 232, 247, 247, 253, 253, 261, 261, 269, 269, 278, 278, 280, 280, 288, 288, 295, 295, 301, 301, 304, 304, 308, 308, 312, 312, 324, 324, 347, 347, 463, 463, 468, 468, 479, 479, 491, 491, 621, 621, 623, 623, 668, 668, 670, 670, 721, 721, 722, 722, 728, 728, 729, 729, 828, 828, 830, 830, 1010, 1010, 1012, 1012, 1182, 1182, 1214, 1214, 1287, 1287, 1292, 1292, 1331, 1331, 1390, 1390, 1443, 1443, 1464, 1464], "q = (1/2, 0, 0)": [110, 112, 114, 116, 120, 130, 132, 136, 140, 141, 142, 147, 162, 170, 173, 175, 176, 178, 182, 186, 187, 193, 197, 200, 220, 223, 226, 230, 242, 244, 244, 248, 250, 251, 253, 261, 270, 271, 272, 277, 283, 283, 291, 293, 294, 300, 301, 308, 310, 312, 313, 315, 319, 321, 336, 340, 356, 356, 358, 360, 449, 453, 457, 463, 472, 472, 473, 474, 616, 618, 619, 621, 666, 667, 668, 669, 736, 738, 739, 741, 766, 767, 768, 769, 821, 823, 823, 825, 1009, 1010, 1011, 1012, 1163, 1166, 1168, 1172, 1267, 1268, 1270, 1271, 1332, 1336, 1338, 1341, 1348, 1354, 1357, 1362], "q = (1/2, 0, 1/2)": [111, 111, 118, 118, 121, 121, 131, 131, 143, 143, 148, 148, 164, 164, 172, 172, 177, 177, 187, 187, 190, 190, 198, 198, 221, 221, 228, 228, 243, 243, 245, 245, 251, 251, 258, 258, 270, 270, 274, 274, 282, 282, 293, 293, 297, 297, 304, 304, 310, 310, 316, 316, 318, 318, 338, 338, 356, 356, 359, 359, 450, 450, 461, 461, 472, 472, 474, 474, 617, 617, 620, 620, 666, 666, 668, 668, 737, 737, 740, 740, 766, 766, 768, 768, 821, 821, 825, 825, 1009, 1009, 1011, 1011, 1164, 1164, 1170, 1170, 1268, 1268, 1271, 1271, 1334, 1334, 1340, 1340, 1350, 1350, 1360, 1360], "q = (1/2, 1/2, 1/2)": [122, 122, 128, 128, 140, 140, 141, 141, 151, 151, 153, 153, 173, 173, 174, 174, 189, 189, 189, 189, 193, 193, 194, 194, 212, 212, 212, 212, 225, 225, 232, 232, 240, 240, 243, 243, 274, 274, 279, 279, 286, 286, 287, 287, 302, 302, 309, 309, 315, 315, 317, 317, 336, 336, 338, 338, 346, 346, 348, 348, 450, 450, 462, 462, 485, 485, 485, 485, 618, 618, 621, 621, 661, 661, 662, 662, 737, 737, 737, 737, 765, 765, 767, 767, 826, 826, 827, 827, 1008, 1008, 1008, 1008, 1162, 1162, 1165, 1165, 1272, 1272, 1274, 1274, 1336, 1336, 1343, 1343, 1359, 1359, 1363, 1363], "q = (1/2, 1/2, 0)": [122, 122, 128, 128, 137, 137, 145, 145, 147, 147, 156, 156, 173, 173, 177, 177, 182, 182, 188, 188, 194, 194, 199, 199, 210, 210, 214, 214, 225, 225, 231, 231, 238, 238, 244, 244, 274, 274, 282, 282, 283, 283, 290, 290, 301, 301, 309, 309, 312, 312, 322, 322, 332, 332, 340, 340, 344, 344, 350, 350, 450, 450, 462, 462, 485, 485, 486, 486, 618, 618, 621, 621, 661, 661, 662, 662, 737, 737, 737, 737, 765, 765, 767, 767, 826, 826, 827, 827, 1008, 1008, 1008, 1008, 1162, 1162, 1165, 1165, 1272, 1272, 1274, 1274, 1336, 1336, 1343, 1343, 1359, 1359, 1363, 1363]}, "dispersion_cm-1": {"(ζ, 0, 0)": {"ζ = 0": [0, 0, 0, 57, 64, 66, 69, 93, 110, 113, 116, 125, 136, 140, 148, 149, 158, "…", 1379, 1413, 1431, 1447, 1470], "ζ = 1/4*": [74, 81, 88, 91, 97, 101, 109, 137, 140, 141, 144, 151, 154, 160, 163, "…", 1365, 1375, 1378, 1385, 1392], "ζ = 1/2": [110, 112, 114, 117, 120, 130, 132, 136, 140, 141, 142, 147, 162, 170, 173, "…", 1341, 1348, 1354, 1357, 1362]}, "(0, ζ, 0)": {"ζ = 0": [0, 0, 0, 57, 65, 66, 68, 93, 110, 113, 118, 126, 136, 140, 148, 149, 158, "…", 1412, 1431, 1433, 1447, 1479], "ζ = 1/4*": [36, 50, 65, 74, 90, 95, 100, 110, 113, 116, 122, 123, 133, 139, 140, "…", 1404, 1421, 1448, 1450, 1474], "ζ = 1/2": [65, 65, 78, 78, 99, 99, 113, 113, 118, 118, 121, 121, 136, 136, 148, 148, 157, 157, 171, 171, 183, 183, 197, 197, 218, 218, 221, 221, 230, 230, "…", 1292, 1292, 1331, 1331, 1390, 1390, 1443, 1443, 1464, 1464]}, "(0, 0, ζ)": {"ζ = 0": [0, 0, 0, 57, 64, 66, 69, 93, 110, 113, 116, 125, 136, 140, 148, 149, 158, "…", 1410, 1431, 1447, 1470, 1473], "ζ = 1/4*": [14, 18, 33, 46, 53, 75, 79, 92, 96, 101, 119, 125, 141, 146, 148, "…", 1406, 1435, 1445, 1470, 1473], "ζ = 1/2": [27, 27, 39, 39, 65, 65, 86, 86, 90, 90, 124, 124, 145, 145, 149, 149, 159, 159, 163, 163, 171, 171, 182, 182, 193, 193, 217, 217, 222, 222, "…", 1292, 1292, 1353, 1353, 1396, 1396, 1441, 1441, 1472, 1472]}}, "density_of_states": {"bin_width_cm-1": 100, "percent_of_modes": [3, 19, 22, 12, 7, 0, 7, 7, 4, 0, 4, 3, 4, 6, 2]}, "mean_frequency_cm-1": 524, "mean_frequency_by_element_cm-1": {"Ca": 227, "B": 903, "O": 491}, "debye_temperature_of_the_mean_frequency_K": 1005, "widest_gap_cm-1": 176, "branch_groups": [{"branches": 60, "range_cm-1": [0, 403], "kinetic_energy_percent": {"O": 54, "Ca": 39}}, {"branches": 8, "range_cm-1": [447, 492], "kinetic_energy_percent": {"O": 85, "B": 12}}, {"branches": 4, "range_cm-1": [616, 635], "kinetic_energy_percent": {"O": 83, "B": 16}}, {"branches": 4, "range_cm-1": [661, 678], "kinetic_energy_percent": {"O": 88, "B": 12}}, {"branches": 8, "range_cm-1": [720, 769], "kinetic_energy_percent": {"B": 76, "O": 24}}, {"branches": 4, "range_cm-1": [821, 831], "kinetic_energy_percent": {"O": 84, "B": 16}}, {"branches": 4, "range_cm-1": [1007, 1012], "kinetic_energy_percent": {"O": 97}}, {"branches": 4, "range_cm-1": [1161, 1239], "kinetic_energy_percent": {"B": 61, "O": 39}}, {"branches": 4, "range_cm-1": [1267, 1294], "kinetic_energy_percent": {"B": 70, "O": 29}}, {"branches": 8, "range_cm-1": [1330, 1479], "kinetic_energy_percent": {"B": 73, "O": 27}}], "zero_point_energy_meV_per_atom": 97.4, "vibrational_free_energy_meV_per_atom": {"50 K": 97, "100 K": 96, "200 K": 89, "298 K": 76, "600 K": 5, "1000 K": -141}, "vibrational_entropy_J_per_K_mol_atoms": {"50 K": 0.7, "100 K": 3.5, "200 K": 10.1, "298 K": 15.8, "600 K": 28.9, "1000 K": 40.3}, "isochoric_heat_capacity_J_per_K_mol_atoms": {"50 K": 1.9, "100 K": 6.6, "200 K": 12.6, "298 K": 16.0, "600 K": 21.1, "1000 K": 23.3}, "isochoric_specific_heat_at_298_K_J_per_g_K": 0.791, "mean_on_site_force_constant_N_per_m": {"Ca": 141, "B": 632, "O": 341}, "rms_displacement_along_one_axis_at_298_K_Å": {"Ca": 0.083, "B": 0.081, "O": 0.096}, "rms_displacement_along_one_axis_at_0_K_Å": {"Ca": 0.047, "B": 0.054, "O": 0.06}, "rms_displacement_by_axis_at_298_K_Å": {"Ca": {"a": 0.083, "b": 0.085, "c": 0.082}, "B": {"a": 0.088, "b": 0.077, "c": 0.078}, "O": {"a": 0.111, "b": 0.089, "c": 0.087}}}, "measured": ["Measured: heat capacity 147.1 J/(mol K) (298 K).", "Measured: heat capacity 147.1 J/(mol K), or 16.34 J/(K·mol of atoms) (298 K).", "Measured: standard entropy 145.1 J/(mol K), or 16.12 J/(K·mol of atoms) (298 K).", "Measured: standard entropy 145.1 J/(mol K) (298 K)."], "ground_state": {"method": "r²SCAN", "program": "dft", "energy_above_hull_meV_per_atom": 0, "magnetic_order": "none"}, "notes_on_the_results": {"notes": ["The zone's boundary is listed only where a wave doubles the cell. The softest mode there has 45% of its kinetic energy on Ca, 44% on O and 11% on B."]}, "run_times": {"this_property": ["r²SCAN single point, 247 runs: from 14 s (36 atoms, 48 k-points) to 60 s (72 atoms, 24 k-points) on 16 vCPUs, summing to 1.9 h.", "r²SCAN DFPT permittivity and Born charges with their ground state (36 atoms, 24 k-points, further k-points of its own for the field's response): 23 s on 16 vCPUs (AMD EPYC).", "phonopy, phonon spectrum and thermal properties from given force constants (36 atoms): 10 s on 4 vCPUs (AMD EPYC).", "phonopy, phonon density of states from given force constants (36 atoms): 4 s on 4 vCPUs (AMD EPYC).", "phonopy, phonon dispersion from given force constants (36 atoms): 2 s on 4 vCPUs (AMD EPYC).", "Together these used 30 vCPU-hours."]}}